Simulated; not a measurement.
{"formula": "CaMn2O4", "space_group": "Pbcm", "property": "sound speeds, the Debye temperature, and rough estimates of the thermal conductivity", "method": {"name": "Christoffel's equation for sound, starting from the crystal as relaxed in optB88-vdW", "program": "VASP 6.6.1", "run_in": "optB88-vdW", "by_quantity": ["Debye temperature, longitudinal speed of sound, transverse speed of sound: optB88-vdW, from the elastic constants"], "in_general": "The elastic constants, from strained cells in the ground state's own method, give the speeds and the Debye temperature. Cahill's model gives the conductivity of a glass, and Slack's formula a rough one for the crystal, with no scattering calculated and the anharmonicity guessed from Poisson's ratio. In our test on 51 measured crystals, with r²SCAN's elastic constants, Slack's was typically off by a factor of 2.6, either way. The ground state's own program gives the stresses. Our own scripts fit the elastic constants to them, and apply the published formulas."}, "values": {"longitudinal_sound_speed_of_a_polycrystal_in_km/s": 6.67, "shear_sound_speed_of_a_polycrystal_in_km/s": 3.88, "Debye_mean_of_the_sound_speeds_in_km/s": 4.27, "highest_sound_speed_in_any_direction_in_km/s": 8.0, "lowest_sound_speed_in_any_direction_in_km/s": 3.56, "acoustic_impedance_of_a_polycrystal_in_MRayl": 30.9, "Debye_temperature_from_the_elastic_constants_in_K": 573, "least_lattice_thermal_conductivity_at_300_K_by_Cahill's_model_in_W/(m_K)": 1.32, "lattice_thermal_conductivity_at_300_K_by_Slack's_formula_in_W/(m_K)": 6.8}, "structure": {"cell": {"a": 3.181, "b": 9.937, "c": 9.686}, "sites": [["Ca", "4d", 0.1778, 0.1466, 0.25], ["Mn", "8e", 0.3047, 0.6143, 0.568], ["O", "4c", 0.0879, 0.25, 0], ["O", "4d", 0.3107, 0.8165, 0.25], ["O", "8e", 0.3071, 0.528, 0.108]], "relaxed_in": "optB88-vdW", "starting_structure": "a measured one from the Crystallography Open Database"}, "notes_on_the_results": {"notes": ["Sound, from the elastic constants by VASP's optB88-vdW: in a polycrystal 6.67 km/s lengthwise and 3.88 in shear, from a bulk modulus of 113 GPa, a shear modulus of 69.8 GPa and a density of 4.64 g/cm³. Its acoustic impedance is 30.9 MRayl.", "The three waves' speeds in km/s are 5.97, 3.71 and 3.63 along a; 6.27, 4.30 and 3.71 along b; 8.00, 4.30 and 3.63 along c. Over all directions they range from 3.56 to 8.00.", "Debye temperature: 573 K, from a mean speed of 4.27 km/s, which is over the single crystal's directions and weights the slowest waves most.", "Cahill's model gives 1.32 W/(m K) at 300 K for the conductivity that its lattice would have as a glass, which is roughly the least that it could have.", "Slack's formula gives 6.8 W/(m K) at 300 K, for 28 atoms in the primitive cell and a Grüneisen parameter of 1.47, which is only guessed from Poisson's ratio, 0.24. No scattering of phonons was calculated."]}, "run_times": {"this_calculation": ["The learned potential PET-OMat, finite-difference Hessian to precondition DFT's relaxation, 7 runs (56 atoms): 17 to 22 s each on 4 vCPUs (AMD EPYC), summing to 2.2 min.", "VASP, optB88-vdW relaxation in a fixed cell for the elastic constants, 7 runs (56 atoms, 45 k-points, spin-polarised): from 58 min (3 steps) to 2.6 h (8 steps) on 32 vCPUs, summing to 11 h.", "Together these used 357 vCPU-hours."]}}